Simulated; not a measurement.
{"formula": "SrMgIn", "space_group": "C2/m", "property": "plasma frequency and Fermi velocity", "method": {"name": "r²SCAN", "program": "The DFT code and BoltzTraP2 26.3.1", "known_error": "In our tests on 28 metals, its plasma frequencies missed the measured ones by 13% in the median and were mostly too high, most of all in the magnets Fe and FeSn, at 1.7 and 2.6 times the measured."}, "notes": ["BoltzTraP2 interpolated the bands from 323 irreducible k-points. The sums over the Fermi surface are at 300 K, without spin–orbit coupling. The plasma frequency is Drude's, unscreened. All electrons are taken to have one mean free path λ, which isn't calculated. Correlations that make electrons heavier are left out."], "caution": "The crystal's structure or ground state is in some doubt; see the notes after the results.", "structure": {"cell": {"a": 11.975, "b": 5.058, "c": 8.227, "beta": 131.91}, "sites": [["Sr", "4i", 0.0507, 0, 0.3031], ["Mg", "4i", 0.3281, 0, 0.9043], ["In", "4i", 0.3402, 0, 0.294]], "relaxed_in": "r²SCAN", "starting_structure": "a calculated one from the Alexandria database"}, "values": {"plasma_frequency_eV": 3.37, "rms_fermi_velocity_1e5_m_per_s": 4.96, "resistivity_times_mean_free_path_1e-16_ohm_m2": 23.2, "lowest_plasma_frequency_eV": 2.63, "highest_plasma_frequency_eV": 3.74, "resistivity_times_mean_free_path_along_best_axis_1e-16_ohm_m2": 19.2, "resistivity_times_mean_free_path_along_worst_axis_1e-16_ohm_m2": 34.0}, "ground_state": {"method": "r²SCAN", "program": "dft", "energy_above_hull_meV_per_atom": 39, "magnetic_order": "none"}, "notes_on_the_results": {"notes": ["The plasma frequency is 3.74 eV along b, 3.63 at 16° from the normal to the ab plane and 2.63 at 16° from a, with a root mean square of 3.37. On their own k-mesh, these sums have 0.55 states per eV and atom at the Fermi level.", "The resistivity times λ is 19.2 × 10⁻¹⁶ Ω m² along b, 20.8 at 12° from the normal to the ab plane and 34.0 at 12° from a, with a harmonic mean of 23.2.", "The remaining notes are on the crystal's structure and ground state.", "The crystal lies 39 meV per atom above another structure of this formula, one built by analogy with a form of SrMgPt, in space group P4/nmm."]}, "run_times": {"this_property": ["r²SCAN single point with band energies, 3 runs (6 atoms, 256 k-points): from 8 s (bands at 128 k-points) to 14 s (bands at 320 k-points) on 16 vCPUs (Intel Xeon), summing to 34 s.", "BoltzTraP2, band interpolation and Boltzmann transport, 2 runs (6 atoms): 4 s (4 bands, 128 irreducible k-points) and 5 s (3 bands, 323 irreducible k-points) on 4 vCPUs (AMD EPYC).", "Together these used 9.7 vCPU-minutes."]}}